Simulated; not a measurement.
{"formula": "K2ThSnS4", "space_group": "P2/m", "property": "band gap", "method": {"name": "HSE06, without phonons or spin–orbit coupling, but for the values that name the coupling", "program": "dft", "known_error": "In our tests on 150 semiconductors to which it gave 1 to 4 eV, HSE06 missed the measured gap by 0.3 eV on average, and was up to about 1 eV too narrow in ionic ones."}, "notes": ["The change that spin–orbit coupling makes to the gap is from HSE06 made self-consistent with it.", "Coordinates of k are in the reciprocal axes of the conventional cell."], "values": {"band_gap_eV": 1.91, "gap_type": "indirect", "valence_top_at": "zone-boundary point k = (0.5, 0, 0)", "conduction_bottom_at": "Γ", "least_direct_gap_eV": 2.18, "least_direct_gap_at": "zone-boundary point k = (0.5, 0, −0.5)", "band_gap_with_spin_orbit_eV": 1.91, "least_direct_gap_with_spin_orbit_eV": 2.18}, "structure": {"cell": {"a": 7.33, "b": 4.197, "c": 7.562, "beta": 108.18}, "sites": [["K", "1a", 0, 0, 0], ["K", "1e", 0.5, 0.5, 0], ["Th", "1f", 0, 0.5, 0.5], ["Sn", "1g", 0.5, 0, 0.5], ["S", "2m", 0.2259, 0, 0.7088], ["S", "2n", 0.2474, 0.5, 0.2906]], "relaxed_in": "r²SCAN+rVV10", "starting_structure": "a calculated one from the Alexandria database"}, "ground_state": {"method": "r²SCAN+rVV10", "program": "dft", "energy_above_hull_meV_per_atom": 34, "band_gap_eV": 1.54, "band_gap_with_spin_orbit_eV": 1.53, "magnetic_order": "none"}, "run_times": {"this_property": ["HSE06 single point with band energies (8 atoms, 48 k-points, bands at 5 k-points): 12 s on 16 vCPUs (Intel Xeon).", "HSE06 single point (8 atoms, 16 k-points): 7 s on 16 vCPUs (Intel Xeon).", "HSE06+SOC single point (8 atoms, 16 k-points): 48 s on 16 vCPUs (Intel Xeon).", "Together these used 18 vCPU-minutes."]}}